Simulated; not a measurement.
{"step": "RuO3(OH)* → RuO3* + OH*", "face": "RuAl(100)", "about": "Part of a network of reactions for the thermal atomic layer deposition of RuAl on itself. The slab was cut from the crystal at rev-vdW-DF2's lattice (a = 2.993 Å), and is 8.8 Å thick, with its lowest 57% of atoms held and Al outermost. In rev-vdW-DF2 it had the lowest surface energy of 8 endings of 5 low-index faces that aren't polar, each in its smallest cell, at chemical potentials midway between those of the film's equilibria with its two neighbouring solids. In rev-vdW-DF2's tests of this slab with Cl, CO and an adatom, a finer k-mesh than the energies' moved an energy of adsorption by up to 0.02 eV (0.9%), a wider cell (where the site was the same) by 0.02 eV (0.9%), and more held layers by 0.02 eV (1.2%), where the percentages are of those energies' mean size.", "method": "Plane-wave PAW DFT in our DFT code. rev-vdW-DF2 made the structures and vibrations, from starts that learned potentials proposed, and r²SCAN+rVV10, optB88-vdW and RPBE are single points on those structures. optB88-vdW is close kin to rev-vdW-DF2, so their agreement shows little, and RPBE has no dispersion, so it binds large fragments too weakly. A star marks what is adsorbed. Each fragment is alone in its cell on a clean face, where a film that grows is crowded and rough. Energies are electronic, with no zero-point energy unless they say so. The slab is Al48Ru36, with its lowest 48 atoms held, in a cell of 1.07 nm² by 25 Å, with a dipole correction. Its k-mesh is 2×2 shifted for structures and 3×3 for energies, which are extrapolated from a Gaussian smearing of 0.2 eV. Each energy had a search for lower electronic states. rev-vdW-DF2's also tested for a magnet, and the other methods have spin only where it found one. Wavenumbers are with the slab held still, so by the reduced mass the stretch of a bond to one of its atoms is too low, by up to about half where that atom is much the lighter. Reactants and products are each at their lowest found, and apart, from runs that aren't among those timed here. Atoms count as bonded within 1.22 times the sum of their covalent radii plus 0.1 Å, and hollows of different stacking aren't told apart.", "search": "The learned potential PET-MAD began 18 scans and 40 guesses with the bonds half made, and refined the lowest, which it also tried at 24 other places. Another learned potential climbed from 32 copies of the lowest tops. DFT tried 4 of the lowest paths, and a lower one may exist. Moves between sites and conformers are taken to be faster than the step. One calculator jumped between all these structures, which is the likely cause of any warning on its trajectory's energy.", "known_errors": ["Against 15 barriers of small molecules on Ru, Rh, Ir and NiAl, derived from measurements (three are those of functionals that match molecular beams, one of them RPBE), the mean absolute error was 0.41 eV (46% of the mean size) in rev-vdW-DF2, 0.50 (55%) in r²SCAN+rVV10, 0.35 (39%) in optB88-vdW and 0.16 (18%) in RPBE. On average rev-vdW-DF2 put the 7 from the gas 0.56 eV (77%) too low, the 5 splittings on the surface 0.29 eV (31%) too low and the 3 recombinations 0.28 eV (22%) too high. In rev-vdW-DF2, 29 differences between them of over 0.2 eV (0.87 on average) were 58% off, and 86% had the right sign. So rev-vdW-DF2 missed our pass mark (0.2 eV and 25%, with differences under 50% off and 85% right in sign). RPBE met it. Trends between faces are barely tested. No measured case had a halogen, a precursor or a large ligand, or was on Mo or a silicide.", "In all 26 whole reactions that were checked against tabulated enthalpies (of metal halides, carbonyls and RuO₄), all four methods put the way from the gaseous precursor to the film too far uphill, by a mean 1.6 to 1.9 eV a molecule (47% to 57% of the mean size). Their spread doesn't show this error, and how it's shared among the steps is unknown.", "A random 162 steps were searched again on PET-MAD alone, about three times as hard and from another seed. In rev-vdW-DF2 its top was over 0.1 eV lower (about 14% of a typical barrier) in 24, and that much higher in 11. Only 10 of the lower ones were converged saddles that lead to the products, and those were at most 0.5 eV lower.", "As a test of the program alone, VASP made r²SCAN+rVV10 single points on the same structures for 1099 steps of smaller fragments without spin. Its barriers differed from our DFT code's by a mean 0.004 eV (0.6% of their mean size), and by at most 0.03."], "outcome": "The top is a saddle that was converged on DFT's forces, with a negative curvature along its mode. DFT relaxations from its two sides gave the structures before and after it. Those could stop at 0.05 eV/Å, so either may be a shelf and no true minimum.", "top_above_the_reactants_eV": {"rev-vdW-DF2": 0.33, "r²SCAN+rVV10": 0.48, "optB88-vdW": 0.33, "RPBE": 0.24, "range": "0.24 eV, 70% of their mean size (0.15 eV without RPBE)"}, "reaction_energy_eV": {"rev-vdW-DF2": 0.02, "r²SCAN+rVV10": 0.33, "optB88-vdW": 0.0, "RPBE": 0.1, "range": "0.33 eV, 293% of their mean size (0.33 eV without RPBE)", "signs": "too near zero to tell"}, "rates": {"about": "By transition-state theory, at kT/h over the highest in free energy of the top and the two sides, with no tunnelling, diffusion or count of equivalent paths. Where two fragments meet, a constant is per site, and is to be multiplied by both coverages. The adsorbate's atoms vibrate harmonically on a rigid slab, with imaginary modes and those under 50 cm⁻¹ raised to that, which understates the entropy of what is loosely bound.", "°C": [200, 300, 400], "forward": {"rev-vdW-DF2_zero_point_change_to_the_top_eV": -0.03, "rev-vdW-DF2_prefactor_over_the_top_at_300_°C_per_s": "9.5e+12", "log10_rate_constant_per_s": {"rev-vdW-DF2": [9.7, 10.3, 10.7], "r²SCAN+rVV10": [8.1, 9.0, 9.6], "optB88-vdW": [9.7, 10.3, 10.8], "RPBE": [10.7, 11.1, 11.4], "range": [2.6, 2.1, 1.8], "range_without_RPBE": [1.6, 1.3, 1.2]}}, "backward": {"rev-vdW-DF2_zero_point_change_to_the_top_eV": 0.01, "rev-vdW-DF2_prefactor_over_the_top_at_300_°C_per_s": "9.0e+12", "log10_rate_constant_per_s": {"rev-vdW-DF2": [9.5, 10.1, 10.5], "r²SCAN+rVV10": [11.3, 11.6, 11.8], "optB88-vdW": [9.4, 10.0, 10.4], "RPBE": [11.3, 11.6, 11.8], "range": [1.9, 1.6, 1.4], "range_without_RPBE": [1.9, 1.6, 1.4]}}}, "in_rev-vdW-DF2": {"apart": {"RuO3(OH)*": "Ru to 4 Al and 1 Ru; O to 1 Al (×4)", "RuO3*": "Ru to 4 Al and 1 Ru; O to 2 Al (×2); O to 1 Al", "OH*": "O to 2 Al"}, "along_the_path": {"before": {"eV_against_the_top_on_the_structures_mesh": -0.34, "parting_Ru1–O2_Å": 2.23, "bonded": "Ru to 4 Al and 1 Ru; O to 1 Al (×4)"}, "top": {"eV_against_the_top_on_the_structures_mesh": 0.0, "parting_Ru1–O2_Å": 3.04, "bonded": "Ru to 4 Al and 1 Ru; O to 1 Al (×4)"}, "after": {"eV_against_the_top_on_the_structures_mesh": -0.35, "parting_Ru1–O2_Å": 3.63, "bonded": "Ru to 4 Al and 1 Ru; O to 2 Al; O to 1 Al (×3)"}}, "at_the_top": {"bonds_to_the_slab_Å": {"Ru1–Al(s)": [2.6, 2.74, 2.75, 3.02], "Ru1–Ru(s)": [2.95], "O2–Al(s)": [1.78], "O4–Al(s)": [1.79], "O5–Al(s)": [1.8], "O6–Al(s)": [1.8]}, "own_bonds_Å": {"O2–H3": 0.98, "Ru1–O4": 1.84, "Ru1–O5": 1.89, "Ru1–O6": 1.86}, "bader_charge_e": -3.37, "bader_charges_e": {"Ru1": 0.97, "O2": -1.4, "H3": 0.57, "O4": -1.12, "O5": -1.21, "O6": -1.18}, "work_function_eV": {"clean": 3.36, "with_it": 4.74}, "d_band_centre_of_the_bonded_atoms_when_clean_eV": -1.24, "largest_move_of_a_slab_atom_Å": 0.23, "wavenumbers_cm-1": "114i 76 96 118 159 176 244 263 485 492 519 536 546 607 638 682 766 3600", "structure_Å": "Ru1 0.00 0.00 1.85; O2 -2.88 -0.98 1.83; H3 -2.21 -1.49 2.34; O4 1.80 0.38 1.93; O5 -0.20 -1.87 1.96; O6 -0.92 1.62 1.95; Ru(s) -0.29 -0.05 -1.09; Al(s) 0.10 -2.20 0.22; Al(s) -0.78 2.07 0.22; Al(s) 1.91 0.39 0.14; Al(s) -2.46 -0.51 0.17"}}, "run_times": ["a search for a fragment's poses with the learned potential PET-MAD (90 atoms): 617 s on 16 vCPUs (AMD EPYC).", "a search for a step's saddles with the learned potential PET-MAD (90 atoms): 1,391 s on 16 vCPUs (AMD EPYC).", "rev-vdW-DF2 search for a saddle and its ends in our DFT code, with the learned potential PET-MAD choosing the steps, 2 runs (90 atoms): 502 to 1,158 s each on 16 vCPUs (AMD EPYC).", "rev-vdW-DF2 relaxation of a slab in our DFT code (84 atoms): 28 s on 16 vCPUs (AMD EPYC).", "rev-vdW-DF2 single point on a slab in our DFT code, with a search for lower electronic states, 3 runs (84 to 90 atoms): 19 to 308 s each on 16 vCPUs (AMD EPYC).", "r²SCAN+rVV10 single point on a slab in our DFT code, with a search for lower electronic states, 2 runs (84 to 90 atoms): 89 to 203 s each on 16 vCPUs (AMD EPYC).", "optB88-vdW single point on a slab in our DFT code, with a search for lower electronic states, 2 runs (84 to 90 atoms): 42 to 59 s each on 16 vCPUs (AMD EPYC).", "RPBE single point on a slab in our DFT code, with a search for lower electronic states, 2 runs (84 to 90 atoms): 21 to 40 s each on 16 vCPUs (AMD EPYC).", "searches for saddles and their ends with a learned potential, and not DFT (90 atoms): 46 s on one shared H100.", "rev-vdW-DF2 force constants of an adsorbate by finite differences in our DFT code (90 atoms): 596 s on 16 vCPUs (AMD EPYC)."]}